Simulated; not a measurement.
{"formula": "V3Ga", "space_group": "Pm-3n", "property": "relaxed structure and ground state", "method": {"name": "r²SCANh", "program": "dft", "in_general": "The crystal is relaxed with density functional theory in a plane-wave PAW code, using r²SCANh, a hybrid of r²SCAN with a tenth of exact exchange, with spin. DFT starts from a learned potential's guess (PET-MAD or PET-OMat) where that lies near the starting structure, and from the starting structure too where the guess goes far. A few collinear magnetic orders are tried wherever a moment survives, and the relaxation keeps the starting symmetry unless such an order lowers it. All this is at 0 K, for perfectly ordered crystals, without zero-point energy, spin–orbit coupling, a Hubbard U or long-range dispersion forces. Here r²SCAN relaxes each crystal first and searches its magnetic orders. r²SCANh then relaxes it again on a coarser k-mesh, and its energy is corrected to the usual mesh by the change that r²SCAN shows between the two. That leaves an error of about 2 meV per atom in an insulator, and up to 20 in a metal. Where both functionals give a crystal no moments and a gap of over 0.15 eV, and r²SCAN shows that the coarser mesh displaces its structure, that is corrected in the same way.", "caveats": ["In a magnetic alloy or element, r²SCANh has several states of the d orbitals, and one of lower symmetry may lie below this one. In our tests in HSE06 one did in four of eight such metals, by 0.04 to 0.21 eV per atom. Opposed spins can themselves lower the symmetry and reach such a state, so the difference between the two orders may be off by as much."]}, "notes": ["In a magnetic alloy or element, r²SCANh has several states of the d orbitals, and one of lower symmetry may lie below this one. In our tests in HSE06 one did in four of eight such metals, by 0.04 to 0.21 eV per atom. Opposed spins can themselves lower the symmetry and reach such a state, so the difference between the two orders may be off by as much.", "r²SCANh began from r²SCAN's result, and ran on a coarser k-mesh. Its energy is corrected to the usual mesh by the change that r²SCAN shows between the two, which in a metal leaves it uncertain by 5 to 20 meV per atom."], "values": {"volume_Å3_per_atom": 14.37, "density_g_per_cm3": 6.43, "band_gap_eV": 0.0, "magnetic_order": "antiferromagnetic", "net_spin_moment_μB_per_formula_unit": 0.0, "largest_atomic_spin_moment_μB": 1.64}, "structure": {"cell": {"a": 4.863}, "sites": [["V", "6c", 0.25, 0, 0.5], ["Ga", "2a", 0, 0, 0]], "relaxed_in": "r²SCANh", "starting_structure": "a calculated one from the Materials Project", "before_relaxation": {"space_group": "Pm-3n", "cell": {"a": 4.764}, "sites": [["V", "6c", 0.25, 0, 0.5], ["Ga", "2a", 0, 0, 0]]}}, "notes_on_the_results": {"notes": ["Relaxed V₃Ga: space group Pm-3n, 8 atoms in the primitive cell, 14.37 Å³ per atom, 6.43 g/cm³", "Neighbours: V has 10 V (2 at 2.43 and 8 at 2.98 Å) and 4 Ga at 2.72 Å. Ga has 12 V at 2.72 Å [icosahedron].", "Formation energy: −0.400 eV per atom, from bcc V (space group Im-3m) and α-Ga (space group Cmce).", "Magnetism: antiferromagnetic, with no net moment. Spins are opposed in all of the V–V pairs at 2.43 Å and in half at 2.98 Å. The spins form alternating (111) layers, 1.4 Å apart. The moments within atomic spheres, whose radii are about 0.4 of each atom's shortest bond and so grow with it, are V ±1.64 μB. r²SCAN searched the magnetic orders from 12 collinear starts, and its best with opposed spins was then relaxed in r²SCANh, as were parallel spins. In r²SCANh it lies 187 meV per V below them, give or take 27 on these k-meshes. In r²SCAN itself, the best order with opposed spins lies 24 meV per V below parallel spins.", "This order strains the crystal by up to 0.2% and shifts atoms by up to 0.04 Å, which is averaged out in the structure above.", "r²SCAN had relaxed the crystal to 13.95 Å³ per atom.", "Band gap (r²SCANh): none, so it is a metal."]}, "run_times": {"this_calculation": ["r²SCAN single point, 15 runs (8 atoms): from 4 s (108 k-points, spin-polarised) to 27 s (686 k-points, spin-polarised) on 4 vCPUs (AMD EPYC), summing to 2.4 min.", "r²SCAN single point, 6 runs (spin-polarised): from 7 s (16 atoms, 6×6×6 k-mesh, light settings) to 14 s (16 atoms, 250 k-points, light settings) on 16 vCPUs (AMD EPYC), summing to 65 s.", "r²SCAN relaxation, 3 runs (8 atoms, 500 k-points, spin-polarised): from 7 s (4 steps) to 21 s (8 steps) on 16 vCPUs (AMD EPYC), summing to 35 s.", "r²SCAN single point, 3 runs (8 atoms, 500 k-points, spin-polarised, light settings): 38 s to 2.0 min each on 4 vCPUs (AMD EPYC), summing to 3.7 min.", "r²SCAN single point, 2 runs (spin-polarised): 78 s (8 atoms, 500 k-points, light settings) and 1.8 min (16 atoms, 432 k-points) on 16 vCPUs (AMD EPYC).", "r²SCAN relaxation (16 atoms, 180 k-points, spin-polarised, 6 steps): 3.6 min on 16 vCPUs (AMD EPYC).", "r²SCANh single point, 4 runs (8 atoms, 108 k-points, spin-polarised): 33 s to 2.6 min each on 16 vCPUs, summing to 6.2 min.", "r²SCANh relaxation, 2 runs (8 atoms, 108 k-points, spin-polarised): 94 s (3 steps) and 4.2 min (5 steps) on 16 vCPUs (AMD EPYC).", "Together these used 5.8 vCPU-hours."]}}